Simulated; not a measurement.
{"formula": "TiGeSb", "space_group": "P4/nmm", "property": "surface energy and work function", "of": {"face": "(1 0 0)", "termination": "half a plane of TiGeSb, with TiGeSb at 1.85 Å beneath it as cut"}, "method": {"name": "r²SCAN on a slab", "program": "dft", "known_error": "In our r²SCAN tests, work functions were 0.2 eV too low on average and up to 0.7 (37 faces of 16 crystals), and five elements' mean surface energies within 21% of measurement; compounds' are untested."}, "notes": ["The surface stress is rough: in our test on one face of a metal, it went from 0.8 to 1.9 N/m with the mesh and the thickness.", "The cut leaves half of one plane on each side, and a face that ends in a whole plane can have very different values.", "The cut breaks 13.1 Ti–Sb (2.85 Å), 6.6 Ge–Ge (2.62 Å) and 6.6 Ti–Ge (2.75 Å) bonds per nm², for the two new faces together.", "The slab is bare and stoichiometric. A learned potential (PET-OMat) chose its cut and starting positions, from which r²SCAN relaxed it. A reconstruction may have been missed, and no other thickness was tried.", "The values leave out spin–orbit coupling."], "values": {"surface_energy_J_per_m2": 1.28, "work_function_eV": 4.48, "tensile_surface_stress_averaged_over_directions_N_per_m": 1.3, "outer_atoms_move_out_from_slab_middle_A": {"Ti": -0.18, "Sb": 0.06, "Ge": 0.01}}, "structure": {"origin_choice": 2, "cell": {"a": 3.7, "c": 8.246}, "sites": [["Ti", "2c", 0.25, 0.25, 0.247], ["Ge", "2a", 0.75, 0.25, 0], ["Sb", "2c", 0.25, 0.25, 0.6161]], "relaxed_in": "r²SCAN", "starting_structure": "a measured one from the Crystallography Open Database", "slab": {"atoms": 48, "thickness_A": 14.8, "surface_cell": {"a": 3.7, "b": 16.49, "gamma": 90.0}}}, "ground_state": {"method": "r²SCAN", "program": "dft", "energy_above_hull_meV_per_atom": 0, "magnetic_order": "none"}, "notes_on_the_results": {"notes": ["Another cut of this face gives 1.29 J/m²."]}, "run_times": {"this_property": ["The learned potential PET-OMat, first guess at the structure, which DFT may not use (6 atoms): 8 s on 4 vCPUs (AMD EPYC).", "The learned potential PET-OMat, screening and relaxations of candidate slabs, 3 runs (at most 112 atoms): from 35 s (1 face) to 94 s (12 faces) on 16 vCPUs, summing to 2.8 min.", "r²SCAN relaxation in a fixed cell (12 atoms, 100 k-points, cell with vacuum, 5 steps): 38 s on 4 vCPUs (Intel Xeon 6975P-C).", "r²SCAN relaxation in a fixed cell, 3 runs (cell with vacuum, 5 steps): from 32 s (24 atoms, 50 k-points) to 2.2 min (48 atoms, 30 k-points) on 16 vCPUs (AMD EPYC), summing to 3.6 min.", "r²SCAN single point, 4 runs: from 11 s to 44 s (both of those: 6 atoms, 1,800 k-points) on 4 vCPUs, summing to 1.9 min.", "r²SCAN single point, 4 runs: from 19 s (12 atoms, 1,080 k-points) to 1.8 min (48 atoms, 60 k-points, cell with vacuum) on 16 vCPUs (AMD EPYC), summing to 3.2 min.", "Together these used 2.7 vCPU-hours.", "These runs were for 4 cuts of its faces together."]}}